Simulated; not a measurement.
{"formula": "LaRh2Ir", "space_group": "R-3m", "property": "Mössbauer parameters", "of": {"nucleus": "193Ir"}, "method": {"name": "r²SCAN", "program": "dft", "known_error": "These runs use's own PAW data, which differ from the ground state's."}, "notes": ["Spin–orbit coupling is left out, which can move the gradients at and beside Ir. In our tests it moved some heavy elements' by next to nothing, and Bi's in Bi₂Se₃ by over half."], "values": {"sites": {"Ir1": {"isomer_shift_mm_per_s": 1.47, "quadrupole_splitting_mm_per_s": -3.0, "Vzz_1e21_V_per_m2": -19.4, "asymmetry": 0, "Vzz_axis": "along c"}, "Ir2": {"isomer_shift_mm_per_s": 0.82, "quadrupole_splitting_mm_per_s": -1.19, "Vzz_1e21_V_per_m2": -7.69, "asymmetry": 0, "Vzz_axis": "along c"}}, "mean_isomer_shift_mm_per_s": 1.04}, "structure": {"cell": {"a": 5.352, "c": 26.501}, "sites": [["La", "3a", 0, 0, 0], ["La", "6c", 0, 0, 0.1384], ["Rh", "18h", 0.164, 0.836, 0.4136], ["Ir", "3b", 0, 0, 0.5], ["Ir", "6c", 0, 0, 0.3315]], "relaxed_in": "r²SCAN", "starting_structure": "a calculated one from the Alexandria database"}, "ground_state": {"method": "r²SCAN", "program": "dft", "energy_above_hull_meV_per_atom": 50, "magnetic_order": "none"}, "notes_on_the_results": {"notes": ["The parameters are for atoms at rest. Velocities are for the γ ray of 73 keV. The splitting has the sign of eQVzz, for the ground level's tabulated quadrupole moment Q of +751 mb (Stone, IAEA, INDC(NDS)-0833, 2021). A site's number counts its element's sites in the structure's order.", "By Löwdin's projections in the DFT code, Ir1's d orbitals hold 7.97 electrons, and dxy + dx²−y² − (dxz + dyz)/2 − dz² is +0.24, with z along the axis of Vzz; Ir2's d orbitals hold 7.94 electrons, and dxy + dx²−y² − (dxz + dyz)/2 − dz² is +0.35, with z along the axis of Vzz. These counts move charge from anions to cations, so they compare only between sites with like neighbours, and to about 0.03 electron. A positive imbalance makes Vzz more positive, but uneven p orbitals, which aren't counted, often outweigh it.", "The isomer shift is against Ir metal, from the density at the nucleus by a straight line that is fitted to the measured shifts of 7 sites. So few sites make the known error itself unsure, and five of them are complex ions, which we calculated in salts of our own choice."]}, "run_times": {"this_property": ["r²SCAN single point with electric field gradients (12 atoms, 864 k-points): 76 s on 4 vCPUs (Intel Xeon).", "r²SCAN single point with electric field gradients on a coarser k-mesh as a check (12 atoms, 500 k-points): 66 s on 4 vCPUs (Intel Xeon).", "r²SCAN single point (12 atoms, 500 k-points): 72 s on 4 vCPUs (Intel Xeon).", "Together these used 14 vCPU-minutes."]}}